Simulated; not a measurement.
{"formula": "Ca2AuGa2", "space_group": "C2/m", "property": "Bader charges", "method": {"name": "r²SCAN, with Bader's analysis of the density", "program": "our DFT code", "known_error": "In our tests on over 100 crystals, our DFT code's and VASP's mean charges of an element differed by 0.01 e in the median, and by about 0.3 e at most, in perchlorates, where our DFT code's match a calculation with all the electrons."}, "notes": ["Sites are numbered by element in the order of the structure's list, and are given only where an element's atoms differ by 0.05 e or more.", "A Bader charge is not an oxidation state: in a salt it's usually smaller, and in an alloy it also counts how the atoms share the space.", "Our own script averages the atoms' charges, and gives any maximum of the density on a bond between two like atoms of a non-metal or metalloid to those atoms.", "Electrons between the atoms, as in an electride, count as an atom's unless the density has a maximum there.", "The values leave out spin–orbit coupling."], "structure": {"cell": {"a": 10.651, "b": 4.523, "c": 10.933, "beta": 117.99}, "sites": [["Ca", "4i", 0.0136, 0, 0.331], ["Ca", "4i", 0.1941, 0, 0.1127], ["Au", "4i", 0.2731, 0, 0.6566], ["Ga", "4i", 0.3582, 0, 0.4418], ["Ga", "4i", 0.4865, 0, 0.1094]], "relaxed_in": "r²SCAN", "starting_structure": "a calculated one from the Alexandria database"}, "values": {"mean_charges_e": {"Ca": 1.37, "Au": -1.4, "Ga": -0.67}, "charges_of_unlike_sites_e": {"Ga1": -0.19, "Ga2": -1.15}, "mean_basin_volumes_Å3": {"Ca": 15.0, "Au": 30.6, "Ga": 27.8}}, "ground_state": {"method": "r²SCAN", "program": "our DFT code", "energy_above_hull_meV_per_atom": 46, "magnetic_order": "none"}, "run_times": {"this_property": ["Our DFT code, r²SCAN single point with Bader charges (10 atoms, 450 k-points): 17 s on 16 vCPUs (AMD EPYC)."]}}